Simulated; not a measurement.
{"formula": "NaSm3GeS7", "space_group": "P6_3", "property": "electric field gradients and quadrupole couplings", "method": {"name": "r²SCAN", "program": "our DFT code", "known_error": "In our tests on 74 crystals, 83 quadrupole couplings of various elements lay typically 10% from the measured ones, and within 25% four times in five, though small ones can be far off."}, "notes": ["The gradients are for atoms at rest. Vzz is the tensor's principal value of largest size. A coupling is the size of eQVzz/h, for the isotope's tabulated quadrupole moment Q (Stone, IAEA, INDC(NDS)-0833, 2021). A site's number counts its element's sites in the structure's order.", "Any hyperfine field from the 4f moments of Sm is left out.", "The remaining notes are on the crystal's structure and ground state.", "Sm is calculated as trivalent, with its 4f electrons held in the core, so their moment and levels are left out. Its PAW file is pslibrary's, regenerated with an added f projector that was set by agreement with VASP.", "Sm's empty 4f level may really lie below the conduction band, and narrow the gap.", "The gap in r²SCAN is usually too narrow, unless a real 4f level lies inside it."], "structure": {"cell": {"a": 10.135, "c": 5.831}, "sites": [["Na", "2a", 0, 0, 0], ["Sm", "6c", 0.1298, 0.361, 0.2769], ["Ge", "2b", "1/3", "2/3", 0.8605], ["S", "2b", "1/3", "2/3", 0.4856], ["S", "6c", 0.0951, 0.2595, 0.7474], ["S", "6c", 0.1046, 0.5849, 0.017]], "relaxed_in": "r²SCAN", "starting_structure": "a calculated one from the Materials Project"}, "values": {"sites": {"Na": {"Vzz_1e21_V_per_m2": 0.39, "asymmetry": 0.0, "Vzz_axis": "along c (towards a neighbouring Na)", "isotope": "23Na", "quadrupole_coupling_size_MHz": 0.984, "highest_NQR_line_MHz": 0.492}, "Sm": {"Vzz_1e21_V_per_m2": null}, "Ge": {"Vzz_1e21_V_per_m2": -2.39, "asymmetry": 0.0, "isotope": "73Ge", "quadrupole_coupling_size_MHz": 11.3, "highest_NQR_line_MHz": 1.89}, "S1": {"Vzz_1e21_V_per_m2": 13.6, "asymmetry": 0.0, "isotope": "33S", "quadrupole_coupling_size_MHz": 22.8, "highest_NQR_line_MHz": 11.4}, "S2": {"Vzz_1e21_V_per_m2": -2.95, "asymmetry": 0.67, "isotope": "33S", "quadrupole_coupling_size_MHz": 4.95, "highest_NQR_line_MHz": 2.65}, "S3": {"Vzz_1e21_V_per_m2": 13.4, "asymmetry": 0.07, "isotope": "33S", "quadrupole_coupling_size_MHz": 22.5, "highest_NQR_line_MHz": 11.3}}}, "ground_state": {"method": "r²SCAN", "program": "our DFT code", "energy_above_hull_meV_per_atom": 18, "magnetic_order_without_4f_moments": "none"}, "notes_on_the_results": {"notes": ["In 10²¹ V/m², Vzz comes out as −9.14 (asymmetry 0.76) at Sm. That isn't given as a value, since the 4f electrons are frozen as a round shell, which leaves out their own gradient."]}, "run_times": {"this_property": ["Our DFT code, r²SCAN single point with electric field gradients (24 atoms, 112 k-points): 17 s on 16 vCPUs (AMD EPYC)."]}}